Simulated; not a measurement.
{"formula": "Sc2MgHf", "space_group": "P4/mmm", "property": "plasma frequency and Fermi velocity", "method": {"name": "r²SCAN", "program": "The DFT code and BoltzTraP2 26.3.1", "known_error": "In our tests on 28 metals, its plasma frequencies missed the measured ones by 13% in the median and were mostly too high, most of all in the magnets Fe and FeSn, at 1.7 and 2.6 times the measured."}, "notes": ["BoltzTraP2 interpolated the bands from 528 irreducible k-points. The sums over the Fermi surface are at 300 K, without spin–orbit coupling. The plasma frequency is Drude's, unscreened. All electrons are taken to have one mean free path λ, which isn't calculated. Correlations that make electrons heavier are left out."], "values": {"plasma_frequency_eV": 2.95, "rms_fermi_velocity_1e5_m_per_s": 3.05, "resistivity_times_mean_free_path_1e-16_ohm_m2": 18.4, "lowest_plasma_frequency_eV": 1.56, "highest_plasma_frequency_eV": 3.44, "resistivity_times_mean_free_path_along_best_axis_1e-16_ohm_m2": 13.3, "resistivity_times_mean_free_path_along_worst_axis_1e-16_ohm_m2": 74.3}, "structure": {"cell": {"a": 3.249, "c": 8.873}, "sites": [["Sc", "2g", 0, 0, 0.2567], ["Mg", "1c", 0.5, 0.5, 0], ["Hf", "1d", 0.5, 0.5, 0.5]], "relaxed_in": "r²SCAN", "starting_structure": "a calculated one from the Open Quantum Materials Database"}, "ground_state": {"method": "r²SCAN", "program": "dft", "energy_above_hull_meV_per_atom": 5, "magnetic_order": "none"}, "notes_on_the_results": {"notes": ["The plasma frequency is 3.44 eV in the ab plane and 1.56 along c, with a root mean square of 2.95. On their own k-mesh, these sums have 0.84 states per eV and atom at the Fermi level.", "The resistivity times λ is 13.3 × 10⁻¹⁶ Ω m² in the ab plane and 74.3 along c, with a harmonic mean of 18.4."]}, "run_times": {"this_property": ["r²SCAN single point with band energies, 5 runs (4 atoms, 432 k-points): from 11 s (bands at 90 k-points) to 16 s (bands at 528 k-points) on 4 vCPUs (AMD EPYC), summing to 70 s.", "BoltzTraP2, band interpolation and Boltzmann transport, 3 runs (4 atoms, 5 bands): from 4 s (90 irreducible k-points) to 6 s (528 irreducible k-points) on 4 vCPUs (AMD EPYC), summing to 14 s.", "Together these used 5.6 vCPU-minutes."]}}